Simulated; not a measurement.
{"formula": "Ca4Rh2CuZn", "space_group": "P-6m2", "property": "orbital make-up of the electronic states", "method": {"name": "r²SCAN+rVV10, with Löwdin's projections of the states", "program": "our DFT code", "known_error": "In our tests on 61 crystals, our DFT code and VASP agreed within 0.05 eV on a centre and 1 point on a share nine times in ten, but another choice of orbitals often changes a share by 10 to 60% of itself, and typically moves a centre by 0.1 eV, or by 0.3 for an early metal's d and 0.7 for a metal's p."}, "notes": ["Our DFT code projects the states on free atoms' orbitals, made orthogonal by Löwdin's method, and our own script averages over energy, so counts and shares are approximate.", "A shell's centre is the mean energy of the middle 80% of its filled states, over all its element's atoms, and its marks are the means around their 10% and 90% points. Its count includes its share of the bonds, so a formally empty shell has one too.", "In our tests against measurement (in arXiv:1505.05245 and arXiv:2007.11150), r²SCAN put the d states of Zn and Cd 1.6 to 3.2 eV too high.", "Energies are from the Fermi level, and states are counted down to −12 eV, or −17 for Zn 3d. A shell may have gaps between its marks, so its centre is a mean and needn't be a level. Weight in a distant band can pull a mark far out, and the centre too.", "Densities of states are of both spins, and are converged to about 5%, except beside narrow peaks and in dips. Those at the Fermi level are averaged over about 0.1 eV, so beside a steep edge they take in its tail.", "The empty d shell of Ca is projected on for the shares, and not for the counts.", "The d shell of Ca is wide enough to take in part of the neighbours' states, so its weight at the Fermi level can be too high."], "caution": "Some of these results are doubtful; see the notes after them.", "structure": {"cell": {"a": 4.19, "c": 14.372}, "sites": [["Ca", "2g", 0, 0, 0.3701], ["Ca", "2h", "1/3", "2/3", 0.125], ["Rh", "1e", "2/3", "1/3", 0], ["Rh", "1f", "2/3", "1/3", 0.5], ["Cu", "1a", 0, 0, 0], ["Zn", "1d", "1/3", "2/3", 0.5]], "relaxed_in": "r²SCAN+rVV10", "starting_structure": "a calculated one from the Open Quantum Materials Database"}, "values": {"filled_shells": {"Rh 4d": {"electrons_per_atom": 9.0, "centre_eV": -2.03, "lower_mark_eV": -3.6, "upper_mark_eV": -1.0}, "Cu 3d": {"electrons_per_atom": 9.8, "centre_eV": -3.09, "lower_mark_eV": -3.8, "upper_mark_eV": -1.5}, "Zn 3d": {"electrons_per_atom": 10.0, "centre_eV": -7.3, "lower_mark_eV": -7.4, "upper_mark_eV": -7.2}}, "states_at_the_fermi_level_per_eV_per_atom": 0.66, "mean_states_per_eV_per_atom_in_ranges_from_the_fermi_level": {"−1.5 to 0 eV": 0.72, "−0.3 to 0 eV": 0.55, "0 to 0.3 eV": 0.55, "0 to 1.5 eV": 0.69}, "shares_at_the_fermi_level_percent": {"Ca 3d": 32, "Rh 4d": 22, "Cu 3d": 6, "the rest": 40}, "states_at_the_fermi_level_per_eV_per_atom_of_its_element": {"Ca 3d": 0.42, "Rh 4d": 0.58, "Cu 3d": 0.33, "Zn 3d": 0.017}}, "ground_state": {"method": "r²SCAN+rVV10", "program": "our DFT code", "energy_above_hull_meV_per_atom": 74, "magnetic_order": "none"}, "notes_on_the_results": {"notes": ["Within 1.5 eV of the Fermi level the density of states, per eV and atom and averaged over about 0.1 eV, is highest (1.46) at −1.10 eV. It stays above half of that from −1.38 to −0.88 eV. Within 1.5 eV of the Fermi level it is lowest (0.39) at −0.60 eV.", "The rest of the states lies in shells that aren't named, such as most elements' outer s, or in no orbital, as between the atoms. At the Fermi level it is so large that the named shells are a poor description. Most metals' empty p shells aren't projected on, so their neighbours' counts and shares take in part of that weight."]}, "run_times": {"this_property": ["Our DFT code, r²SCAN+rVV10 single point with density of states, 2 runs (8 atoms, 300 k-points, 1,620-point k-mesh for the density of states): 24 to 40 s each on 16 vCPUs (Intel Xeon).", "Of these, the runs added for the analysis of the shells (methods run: r²SCAN+rVV10) used 11 vCPU-minutes.", "Of these, the runs added for the analysis of the Fermi level (methods run: r²SCAN+rVV10) used 6.4 vCPU-minutes.", "A calculation may also rest on runs that weren't added for it."]}}